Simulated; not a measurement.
{"formula": "CsRhCdH6", "space_group": "P312", "property": "orbital make-up of the electronic states", "method": {"name": "r²SCAN, with Löwdin's projections of the states", "program": "our DFT code", "known_error": "In our tests on 61 crystals, our DFT code and VASP agreed within 0.05 eV on a centre and 1 point on a share nine times in ten, but another choice of orbitals often changes a share by 10 to 60% of itself, and typically moves a centre by 0.1 eV, or by 0.3 for an early metal's d and 0.7 for a metal's p."}, "notes": ["Our DFT code projects the states on free atoms' orbitals, made orthogonal by Löwdin's method, and our own script averages over energy, so counts and shares are approximate.", "A shell's centre is the mean energy of the middle 80% of its filled states, over all its element's atoms, and its marks are the means around their 10% and 90% points. Its count includes its share of the bonds, so a formally empty shell has one too.", "In our tests against measurement (in arXiv:1505.05245 and arXiv:2007.11150), r²SCAN put the d states of Zn and Cd 1.6 to 3.2 eV too high.", "Energies are from the valence-band top, and states are counted down to −12 eV, or −17 for Cs 5p and Cd 4d. A shell may have gaps between its marks, so its centre is a mean and needn't be a level. Weight in a distant band can pull a mark far out, and the centre too.", "The shares of the highest filled and the lowest empty state are means over any states that are degenerate with them. Those within 0.3 eV can differ, since a flatter band nearby can outweigh that state.", "The empty d shell of Cs isn't projected on, so the other atoms' shares take in part of that weight.", "These states are calculated without spin–orbit coupling, which would split Cs 5p.", "The remaining notes are on the crystal's structure and ground state.", "The gap in r²SCAN is typically 20 to 30% too narrow, by our tests."], "caution": "Some of these results are doubtful; see the notes after them.", "structure": {"cell": {"a": 4.9, "c": 6.475}, "sites": [["Cs", "1a", 0, 0, 0], ["Rh", "1d", "1/3", "2/3", 0.5], ["Cd", "1f", "2/3", "1/3", 0.5], ["H", "6l", 0.0703, 0.3971, 0.3432]], "relaxed_in": "r²SCAN", "starting_structure": "a calculated one from the Alexandria database"}, "values": {"filled_shells": {"Cs 5p": {"electrons_per_atom": 6.0, "centre_eV": -8.07, "lower_mark_eV": -8.2, "upper_mark_eV": -7.3}, "Rh 4d": {"electrons_per_atom": 8.4, "centre_eV": -1.58, "lower_mark_eV": -4.2, "upper_mark_eV": -0.5}, "Cd 4d": {"electrons_per_atom": 10.0, "centre_eV": -7.29, "lower_mark_eV": -7.6, "upper_mark_eV": -6.6}, "H 1s": {"electrons_per_atom": 1.3, "centre_eV": -2.7, "lower_mark_eV": -6.1, "upper_mark_eV": -0.6}}, "shares_within_0.3_eV_of_the_valence_band_top_percent": {"H 1s": 73, "Rh 4d": 18, "Cd 4d": 4, "the rest": 4}, "shares_within_0.3_eV_of_the_conduction_band_bottom_percent": {"H 1s": 26, "Rh 4d": 21, "the rest": 53}, "shares_of_the_highest_filled_state_percent": {"H 1s": 88, "Cd 4d": 5, "Rh 4d": 3, "the rest": 5}, "shares_of_the_lowest_empty_state_percent": {"H 1s": 30, "Rh 4d": 24, "the rest": 45}}, "ground_state": {"method": "r²SCAN", "program": "our DFT code", "energy_above_hull_meV_per_atom": 0, "magnetic_order": "none"}, "notes_on_the_results": {"notes": ["The highest energy at which Cs 5p holds most of the states is −7.90 eV, and the next band begins 0.25 eV above that.", "The rest of the states lies in shells that aren't named, such as most elements' outer s, or in no orbital, as between the atoms. At the conduction-band bottom it is so large that the named shells are a poor description. Most metals' empty p shells aren't projected on, so their neighbours' counts and shares take in part of that weight."]}, "run_times": {"this_property": ["Our DFT code, r²SCAN single point with density of states (9 atoms, 144 k-points, 1,521-point k-mesh for the density of states): 12 s on 16 vCPUs (Intel Xeon)."]}}